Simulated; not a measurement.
{"formula": "K4Au2BiSb", "space_group": "Amm2", "property": "relaxed structure and formation energy", "method": {"name": "r²SCAN+rVV10", "program": "our DFT code"}, "notes": ["A learned potential took the relaxation's first steps, and DFT finished it. No distortion of lower symmetry was looked for, except any that an order of spins or orbitals brings, so the crystal may be unstable against one.", "The values with spin–orbit coupling rest on a further run, with no atom moved. All the others leave it out. In our tests on six compounds, our DFT code and VASP differed by 0.01 eV per atom on average in the coupling's effect on the formation energy.", "The hull is built from a list of measured and predicted phases of these elements, in the same method. Most of those were relaxed by a learned potential and then loosely by DFT, which in a few left the potential's cell as it was.", "In our tests the cohesive energies of 22 transition metals missed by 0.4 eV per atom on average, and a compound carries its elements' errors in proportion.", "Without spin–orbit coupling, which lowers free atoms of Tl, Pb, Bi and Po, the cohesive energy is too high.", "A label such as K1 counts that element's sites, in the structure's order.", "The formation energy is relative to bcc K, fcc Au, rhombohedral Bi and rhombohedral Sb.", "Our list of phases has no other structure of this formula, so none was compared.", "With spin–orbit coupling a gap in r²SCAN+rVV10 is usually too narrow, so it needn't be nearer the real one than the gap without."], "caution": "Some of these results are doubtful; see the notes after them.", "values": {"formation_energy_eV_per_atom": -0.535, "energy_above_hull_meV_per_atom": 1, "cohesive_energy_eV_per_atom": 2.62, "band_gap_eV": 1.2, "gap_is_direct": false, "least_direct_gap_eV": 1.3, "density_g_per_cm3": 5.45, "volume_Å3_per_atom": 33.54, "magnetic_order": "none", "formation_energy_with_spin_orbit_eV_per_atom": -0.519, "band_gap_with_spin_orbit_eV": 1.07, "least_direct_gap_with_spin_orbit_eV": 1.15, "dimensions_of_bonding": 3, "is_polar": true, "nearest_neighbours_Å": {"Au–Sb": 2.66, "Au–Bi": 2.74, "K–Au": 3.5, "K–Sb": 3.53}, "neighbours": {"K1": "4 Au (2 at 3.50 and 2 at 4.10 Å), 7 K at 3.53 to 4.28 Å, 2 Bi at 3.56 and 3.62 Å and 2 Sb at 3.73 Å", "K2": "2 Sb at 3.53 and 3.59 Å, 4 Au (2 at 3.56 and 2 at 4.01 Å), 7 K at 3.60 to 4.26 Å and 2 Bi at 3.75 Å", "Au": "1 Sb at 2.66 Å, 1 Bi at 2.74 Å (Sb–Au–Bi 180°), 2 Au at 3.20 and 3.32 Å and 8 K (4 at 3.50 to 3.56 and 4 at 4.01 to 4.10 Å)", "Bi": "2 Au at 2.74 Å (75° apart) and 8 K (2 at 3.56, 2 at 3.62 and 4 at 3.75 Å)", "Sb": "2 Au at 2.66 Å (74° apart) and 8 K (2 at 3.53, 2 at 3.59 and 4 at 3.73 Å)"}, "lowest_mixture_of_other_formulas": [{"formula": "K2AuBi", "space_group": "Cmcm", "share_of_atoms": 0.5, "formation_energy_eV_per_atom": -0.488, "structure_is_from": "the Materials Project"}, {"formula": "K2AuSb", "space_group": "Cmcm", "share_of_atoms": 0.5, "formation_energy_eV_per_atom": -0.582, "structure_is_from": "the Materials Project"}], "energy_above_that_mixture_meV_per_atom": 1}, "structure": {"cell": {"a": 6.516, "b": 10.476, "c": 7.861}, "sites": [["K", "4d", 0, 0.1686, 0], ["K", "4e", 0.5, 0.1719, 0.3448], ["Au", "4c", 0.2547, 0, 0.6789], ["Bi", "2a", 0, 0, 0.4013], ["Sb", "2b", 0.5, 0, 0.9493]], "relaxed_in": "r²SCAN+rVV10", "before_relaxation": {"source": "a calculated one from the Open Quantum Materials Database", "space_group": "Amm2", "cell": {"a": 6.68, "b": 10.728, "c": 7.977}, "sites": [["K", "4d", 0, 0.171, 0], ["K", "4e", 0.5, 0.1742, 0.336], ["Au", "4c", 0.2526, 0, 0.677], ["Bi", "2a", 0, 0, 0.3998], ["Sb", "2b", 0.5, 0, 0.9425]]}}, "notes_on_the_results": {"notes": ["The relaxed crystal is itself among the listed phases, one from OQMD.", "No moments survive from a start with parallel spins.", "The band gap is indirect, from the zone-boundary point k = (0, 1, 0) to Γ. The least direct gap lies at Γ. Here k is in the reciprocal axes of the conventional cell.", "Spin–orbit coupling narrows the gap in r²SCAN+rVV10 little, if at all. In our tests on such compounds of Pb, Bi or Po, that gap was typically 20 to 30% narrower than HSE06's, which may itself be too wide."], "on_the_method": {"known_error": "On compounds with a large volume per atom in our tests, it missed measured formation enthalpies by 0.06 eV per atom and volumes by 1.7% on average. Its competing phases and elements may have used any of our builds. Put on one zero, their energies agreed within 0.13 meV per atom in nine of ten, but about one magnetic run in fifty ended in another state."}}, "run_times": {"relaxation_and_ground_state": ["The learned potential PET-MAD, first guess at the structure, which DFT may not use (8 atoms): 11 s on 4 vCPUs (AMD EPYC).", "Our DFT code, r²SCAN+rVV10 single point, 3 runs (8 atoms): from 6 s (3×3×3 k-mesh) to 14 s (144 k-points) on 4 vCPUs (AMD EPYC), summing to 34 s.", "Our DFT code, r²SCAN+rVV10 relaxation (8 atoms, 36 k-points, 6 steps): 35 s on 4 vCPUs (Intel Xeon).", "Our DFT code, r²SCAN+rVV10 single point with band energies, 2 runs (8 atoms, 36 k-points): 24 s (bands at 53 k-points) and 27 s (bands at 18 k-points) on 4 vCPUs (Intel Xeon).", "Our DFT code, r²SCAN+rVV10+SOC single point with band energies, 2 runs (8 atoms, 3×3×3 k-mesh): 6 s (with a search for the band edges over many further k-points) and 10 s (bands at 10 k-points) on 16 vCPUs (AMD EPYC).", "Together these used 13 vCPU-minutes."]}}